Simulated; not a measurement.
{"material": "amorphous SiO₂/largely crystalline HfO₂ with an oxide layer of 75% V and 25% Dy", "family": "dipole layers between amorphous silica and largely crystalline hafnia", "design": {"dopant": "V", "codopant": "Dy", "share": 25}, "added_cations_1e14_per_cm2": {"Dy": 1.81, "V": 5.44}, "method": "Learned potentials made this structure. NEP89 quenched the two films, and PET-MAD relaxed them, and then, with every mass set to 25 u, melted the middle of the stack at 5000 K, held it at 3200 K for 4.5 ps, cooled it to 1400 K in 9 ps and then to 100 K, and relaxed it. r²SCAN in our DFT code at 500 eV (PAW, Γ point, dipole correction) then relaxed it for up to 12 steps, towards 0.12 eV/Å. Atoms tagged 0 stayed where the potentials put them, and those tagged 2 moved as one body. The undoped stacks' and crystalline oxides' values were calculated beforehand in our DFT code, with the same PAW files. A threshold shift is the vacuum step of a blank, which is the same stack with a layer of HfO₂, less this stack's. The learned potential is poor for open 4f shells, so it melted Y in place of Dy, and only the DFT relaxation tells the two apart. There Dy is trivalent, with its 4f electrons held in the core, so their levels are left out of the gap.", "check_against_measurements": "This method missed its check: for six elements, differences between mean shifts were 0.32 V off, where 0.25 was allowed and predicting no change gives 0.44. That supports a large change's direction, and not its size. The other quantities are unchecked. Measured with Dy alone, in other stacks: about −0.25 V from a 1 nm cap, of which an unknown share reached the interface (Van Elshocht et al., Journal of Vacuum Science and Technology B 27, 209, 2009). No measured shift was compared for V.", "limits": "There is no silicon channel, gate metal or fixed charge, and the layer was put at the interface by hand. The potentials have no explicit long-range electrostatics. PET-MAD's energies favour large dipoles more than r²SCAN's do, so it probably exaggerates differences between layers. The slab's free faces can set its gap. The melt's height is fixed by an assumed volume for each oxide, which the added thickness mostly repeats.", "note": "This is one small glass. Its step scatters from glass to glass by 0.6 to 1.2 V, depending on the layer, so only the mean of many is a prediction. A state's shares are as our DFT code divides it among the atoms, and another division would give other shares.", "caution": "Some of these results are doubtful; see the notes after them.", "zero_of_the_shifts": "The blank only adds HfO₂ to HfO₂, which should shift nothing, yet its vacuum step lies 0.26 ± 0.05 V from that of the stack with no layer, for an unknown cause. So the zero of these shifts is unsure by about that much, and those from the blank were mostly more negative than the measured ones. This layer's mean shift is negative from the blank and positive from the stack with no layer, so the calculation doesn't show which way it moves a threshold.", "threshold_shift_of_all_cells_V": {"mean": -0.246, "standard_error": 0.07, "cells": 124, "mean_from_the_stack_with_no_layer": 0.017}, "r2SCAN": {"vacuum_step_hafnia_less_silica_eV": -2.587, "slab_gap_eV": 1.368, "highest_filled_state_shares": {"Si": 0.03, "O": 0.95, "Hf": 0.01, "Dy": 0.0, "V": 0.0}, "lowest_empty_state_shares": {"Si": 0.0, "O": 0.24, "Hf": 0.03, "Dy": 0.0, "V": 0.73}, "threshold_shift_V": 0.746, "largest_force_left_eV_per_angstrom": 0.116, "dopants": {"Dy": {"effective_coordination_number": 6.63, "oxygen_bond_angstrom": 2.299, "share_of_its_oxygens_on_Si": 0.0, "share_of_its_oxygens_on_Hf": 0.67}, "V": {"effective_coordination_number": 3.87, "oxygen_bond_angstrom": 1.721, "share_of_its_oxygens_on_Si": 0.21, "share_of_its_oxygens_on_Hf": 0.58}}, "Si_O_Si_bridges": 43, "oxygens_on_one_Si": 10, "O_O_bonds": 0}, "structure_from_the_learned_potentials": {"cell_angstrom": [10.5, 10.5, 30.0], "elements": "Si O O O O Si Si O O O Si O Si O O Si Si O Si Si O O O O O O O Si O O Si O O O O O O O Si O Si Si O O Si O Si O O O O Si O O O O Si O O O Si O O Si O O Si O O Si Si Si O O O O Hf O O Hf Hf O O O O O Hf O O O O O Hf O O O Hf O O O O O O Hf O O Hf Hf Hf O O O O O Hf O O Hf Hf Hf O O Hf O O Hf O O O O Hf Hf O O Hf O Hf O Hf Hf O Hf Hf O O O Dy O O O O O O V V V O Dy V O O O V O O O O O V O", "tags": "11111010010010001101010101001101001111001001101010010010000111100101101111211121121112111212112221221111212212122111111222222121212211222212222211111111111111111111111111", "positions_angstrom": [[7.562, 10.474, 15.787], [9.217, 7.493, 13.072], [1.891, 8.313, 11.389], [0.31, 10.209, 12.212], [5.491, 3.132, 19.204], [1.683, 9.349, 6.009], [9.211, 6.826, 9.674], [3.358, 4.165, 8.605], [4.925, 0.256, 5.766], [8.688, 8.14, 10.425], [9.61, 0.079, 6.193], [5.833, 0.377, 8.233], [3.536, 1.814, 11.586], [0.012, 7.313, 8.885], [5.95, 8.423, 5.437], [5.747, 9.278, 8.503], [8.776, 2.486, 10.014], [2.732, 3.141, 12.124], [7.364, 8.308, 6.281], [5.235, 0.587, 13.643], [2.105, 6.207, 7.852], [10.478, 4.005, 12.334], [8.967, 1.576, 6.015], [9.188, 1.59, 13.222], [4.511, 8.769, 7.558], [6.778, 7.71, 12.054], [7.072, 8.589, 7.864], [4.584, 9.181, 5.964], [9.276, 1.038, 10.576], [5.51, 8.981, 10.084], [1.116, 0.447, 8.314], [4.884, 1.744, 12.517], [8.209, 4.13, 6.705], [3.106, 8.949, 5.286], [5.389, 5.553, 19.129], [2.431, 5.882, 12.487], [6.454, 0.545, 14.74], [5.484, 9.845, 12.675], [8.014, 2.541, 6.937], [8.266, 6.064, 8.606], [8.271, 8.276, 11.972], [0.682, 6.831, 7.48], [0.907, 7.991, 6.402], [2.785, 0.385, 11.82], [5.494, 8.602, 11.683], [1.533, 2.036, 8.299], [9.392, 0.485, 12.092], [8.243, 2.182, 8.509], [1.49, 5.012, 10.173], [2.145, 10.183, 7.321], [6.48, 2.259, 6.529], [1.592, 9.916, 11.294], [10.131, 0.107, 7.751], [10.202, 5.732, 6.824], [6.619, 3.172, 14.01], [7.892, 6.78, 6.112], [8.597, 5.654, 7.056], [3.987, 2.076, 7.339], [8.492, 9.428, 5.874], [10.072, 3.438, 9.746], [3.167, 4.485, 12.907], [3.495, 6.538, 10.081], [7.926, 3.176, 11.195], [5.31, 1.259, 6.97], [0.48, 10.253, 5.315], [3.638, 1.985, 9.969], [3.064, 2.584, 8.537], [1.309, 10.298, 9.76], [4.258, 7.724, 12.189], [2.675, 5.5, 9.172], [2.954, 7.098, 11.526], [0.09, 4.53, 10.82], [1.43, 1.293, 16.031], [3.595, 8.058, 20.707], [1.95, 9.302, 22.9], [7.378, 5.23, 20.758], [7.041, 9.439, 19.173], [5.377, 5.414, 15.345], [8.948, 9.302, 22.899], [8.694, 3.497, 13.107], [1.925, 6.927, 20.598], [3.7, 8.976, 24.713], [8.258, 9.109, 15.094], [1.89, 3.036, 19.274], [0.184, 0.273, 21.122], [1.945, 1.33, 22.699], [0.319, 4.32, 19.41], [2.922, 9.413, 16.692], [5.466, 8.242, 18.922], [5.449, 4.051, 22.899], [10.158, 2.755, 20.652], [8.95, 4.054, 22.902], [5.294, 7.034, 20.58], [9.533, 5.807, 18.78], [3.698, 1.284, 24.653], [0.198, 6.536, 24.664], [3.7, 10.415, 23.182], [1.683, 8.201, 18.912], [7.199, 6.534, 24.658], [1.95, 4.054, 22.898], [8.898, 8.514, 19.185], [7.323, 0.186, 21.017], [3.675, 0.275, 21.014], [5.47, 1.566, 20.629], [0.202, 3.724, 24.712], [7.136, 7.844, 20.799], [5.448, 7.83, 24.289], [0.198, 10.417, 23.184], [9.105, 4.892, 16.764], [7.198, 3.725, 24.714], [0.185, 5.444, 21.095], [0.198, 8.978, 24.712], [8.946, 1.331, 22.702], [1.955, 5.535, 19.095], [3.589, 4.183, 19.396], [0.014, 9.76, 17.404], [3.678, 5.484, 21.028], [0.16, 9.524, 19.474], [8.978, 6.919, 20.512], [8.948, 7.831, 24.29], [8.95, 6.582, 22.705], [3.7, 6.534, 24.661], [5.448, 2.579, 24.288], [5.446, 1.33, 22.703], [0.198, 1.284, 24.655], [2.025, 1.522, 20.646], [7.197, 8.976, 24.713], [0.179, 7.993, 20.924], [5.446, 6.578, 22.705], [7.514, 2.628, 20.444], [8.949, 2.579, 24.288], [1.948, 7.832, 24.293], [3.866, 1.244, 17.276], [3.708, 4.202, 17.291], [0.199, 5.169, 23.19], [5.45, 9.301, 22.897], [3.7, 5.168, 23.188], [7.2, 1.283, 24.66], [10.288, 1.22, 17.128], [7.199, 5.166, 23.187], [1.948, 6.582, 22.708], [1.949, 2.579, 24.285], [7.2, 10.417, 23.186], [3.699, 3.725, 24.713], [9.052, 4.095, 15.064], [5.524, 0.339, 19.164], [1.274, 7.964, 16.749], [7.456, 5.372, 13.215], [8.267, 9.84, 12.327], [3.88, 0.526, 14.561], [9.186, 0.842, 19.108], [9.595, 5.813, 10.842], [9.764, 6.754, 16.009], [6.686, 4.393, 19.336], [9.492, 7.983, 14.718], [6.079, 4.703, 13.804], [10.15, 3.403, 17.638], [3.662, 9.615, 18.909], [3.022, 0.549, 16.096], [8.72, 1.091, 16.024], [7.094, 9.916, 17.215], [0.441, 8.72, 14.77], [3.723, 5.106, 15.882], [7.435, 4.428, 17.833], [3.752, 2.744, 20.852], [4.756, 4.753, 12.631], [2.842, 6.488, 16.154], [1.74, 0.366, 19.078], [8.877, 1.589, 20.673], [2.989, 4.247, 14.529]]}, "structure_after_r2SCAN": {"cell_angstrom": [10.5, 10.5, 30.0], "elements": "Si O O O O Si Si O O O Si O Si O O Si Si O Si Si O O O O O O O Si O O Si O O O O O O O Si O Si Si O O Si O Si O O O O Si O O O O Si O O O Si O O Si O O Si O O Si Si Si O O O O Hf O O Hf Hf O O O O O Hf O O O O O Hf O O O Hf O O O O O O Hf O O Hf Hf Hf O O O O O Hf O O Hf Hf Hf O O Hf O O Hf O O O O Hf Hf O O Hf O Hf O Hf Hf O Hf Hf O O O Dy O O O O O O V V V O Dy V O O O V O O O O O V O", "tags": "11111010010010001101010101001101001111001001101010010010000111100101101111211121121112111212112221221111212212122111111222222121212211222212222211111111111111111111111111", "positions_angstrom": [[7.697, 10.672, 15.658], [9.28, 7.62, 13.011], [1.929, 8.333, 11.392], [0.331, 10.221, 12.198], [5.609, 3.466, 19.11], [1.683, 9.349, 6.009], [9.2, 6.843, 9.661], [3.358, 4.165, 8.605], [4.925, 0.256, 5.766], [8.642, 8.163, 10.377], [9.61, 0.079, 6.193], [5.833, 0.377, 8.233], [3.555, 1.821, 11.554], [0.012, 7.313, 8.885], [5.95, 8.423, 5.437], [5.747, 9.278, 8.503], [8.81, 2.525, 9.976], [2.737, 3.122, 12.139], [7.364, 8.308, 6.281], [5.331, 0.706, 13.549], [2.105, 6.207, 7.852], [10.507, 4.018, 12.296], [8.967, 1.576, 6.015], [9.234, 1.625, 13.192], [4.511, 8.769, 7.558], [6.797, 7.78, 12.109], [7.072, 8.589, 7.864], [4.584, 9.181, 5.964], [9.383, 1.11, 10.543], [5.517, 8.992, 10.094], [1.116, 0.447, 8.314], [4.979, 1.791, 12.364], [8.209, 4.13, 6.705], [3.106, 8.949, 5.286], [5.482, 5.902, 18.929], [2.448, 5.896, 12.467], [6.585, 0.676, 14.593], [5.438, 9.868, 12.694], [8.014, 2.541, 6.937], [8.266, 6.064, 8.606], [8.274, 8.356, 11.924], [0.682, 6.831, 7.48], [0.907, 7.991, 6.402], [2.815, 0.395, 11.832], [5.497, 8.632, 11.692], [1.533, 2.036, 8.299], [9.438, 0.532, 12.046], [8.243, 2.182, 8.509], [1.511, 5.024, 10.189], [2.145, 10.183, 7.321], [6.48, 2.259, 6.529], [1.624, 9.931, 11.288], [10.131, 0.107, 7.751], [10.202, 5.732, 6.824], [6.624, 3.275, 13.952], [7.892, 6.78, 6.112], [8.597, 5.654, 7.056], [3.987, 2.076, 7.339], [8.492, 9.428, 5.874], [10.061, 3.523, 9.687], [3.194, 4.498, 12.846], [3.509, 6.541, 10.071], [7.95, 3.187, 11.17], [5.31, 1.259, 6.97], [0.48, 10.253, 5.315], [3.638, 1.983, 9.952], [3.064, 2.584, 8.537], [1.334, 10.301, 9.76], [4.289, 7.712, 12.19], [2.675, 5.5, 9.172], [2.981, 7.112, 11.51], [0.093, 4.574, 10.792], [1.527, 1.575, 15.884], [3.69, 8.377, 20.577], [2.045, 9.629, 22.747], [7.414, 5.557, 20.634], [7.136, 9.741, 19.041], [5.445, 5.637, 15.129], [9.043, 9.629, 22.746], [8.722, 3.522, 13.038], [2.027, 7.235, 20.443], [3.795, 9.303, 24.56], [8.427, 9.306, 15.018], [1.993, 3.354, 19.107], [0.27, 0.549, 20.977], [2.04, 1.656, 22.546], [0.407, 4.613, 19.268], [3.009, 9.69, 16.578], [5.545, 8.563, 18.788], [5.544, 4.377, 22.746], [10.345, 3.01, 20.524], [9.045, 4.381, 22.749], [5.389, 7.348, 20.425], [9.556, 6.054, 18.679], [3.793, 1.61, 24.5], [0.293, 6.862, 24.51], [3.795, 10.742, 23.029], [1.803, 8.514, 18.785], [7.294, 6.861, 24.505], [2.045, 4.381, 22.744], [8.99, 8.799, 19.036], [7.45, 0.527, 20.873], [3.757, 0.601, 20.853], [5.552, 1.888, 20.483], [0.296, 4.051, 24.559], [7.229, 8.168, 20.657], [5.544, 8.157, 24.136], [0.293, 10.744, 23.03], [9.186, 5.114, 16.618], [7.292, 4.051, 24.561], [0.293, 5.741, 20.95], [0.293, 9.305, 24.559], [9.042, 1.657, 22.549], [2.03, 5.847, 18.923], [3.673, 4.493, 19.235], [0.128, 10.016, 17.255], [3.778, 5.803, 20.867], [0.252, 9.807, 19.321], [9.066, 7.222, 20.363], [9.043, 8.157, 24.136], [9.045, 6.908, 22.552], [3.795, 6.861, 24.508], [5.543, 2.905, 24.135], [5.541, 1.656, 22.549], [0.293, 1.611, 24.502], [2.076, 1.852, 20.482], [7.292, 9.302, 24.56], [0.273, 8.282, 20.768], [5.542, 6.904, 22.552], [7.696, 2.97, 20.271], [9.044, 2.906, 24.135], [2.043, 8.158, 24.139], [3.92, 1.504, 17.226], [3.87, 4.461, 17.167], [0.294, 5.496, 23.036], [5.545, 9.627, 22.743], [3.795, 5.495, 23.034], [7.294, 1.61, 24.506], [10.391, 1.475, 16.994], [7.294, 5.493, 23.034], [2.042, 6.908, 22.555], [2.044, 2.906, 24.131], [7.295, 10.744, 23.032], [3.794, 4.052, 24.559], [9.037, 4.294, 14.954], [5.64, 0.654, 19.035], [1.424, 8.188, 16.63], [7.492, 5.398, 12.97], [8.26, 9.928, 12.23], [4.012, 0.811, 14.513], [9.294, 1.131, 18.956], [9.608, 5.86, 10.85], [9.9, 6.961, 15.922], [6.765, 4.75, 19.17], [9.634, 8.162, 14.618], [6.118, 4.801, 13.625], [10.25, 3.658, 17.507], [3.754, 9.945, 18.78], [3.106, 0.832, 16.005], [8.82, 1.321, 15.906], [7.193, 10.154, 17.085], [0.599, 8.875, 14.644], [3.83, 5.318, 15.728], [7.482, 4.712, 17.65], [3.831, 3.052, 20.688], [4.769, 4.75, 12.482], [2.937, 6.704, 15.959], [1.795, 0.692, 18.923], [8.989, 1.893, 20.524], [3.073, 4.329, 14.484]]}, "notes_on_the_results": {"known_limit": "Where our DFT code holds a lanthanide's 4f shell in the core, it uses pslibrary's PAW files with an added f projector. That projector was set by agreement with VASP, so a repeat in VASP isn't wholly independent. "}, "run_times": ["melt and quench of 2 cells with the learned potential PET-MAD, 64 runs (170 atoms): 2,067 to 5,485 s each on 4 vCPUs (AMD EPYC, Intel Xeon).", "r²SCAN relaxation in our DFT code, 127 runs (170 atoms): 118 to 1,572 s each on 16 vCPUs (AMD EPYC, Intel Xeon).", "HSE06 single point in our DFT code, 4 runs (170 atoms): 917 to 1,765 s each on 16 vCPUs (AMD EPYC, Intel Xeon)."]}